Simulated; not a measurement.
{"formula": "Ca2MgWO6", "space_group": "P2_1/c", "property": "electronic permittivity and Born charges", "method": {"name": "HSE06 perturbation theory, with the ions held, on the structure from r²SCAN", "program": "dft", "known_error": "In our tests of HSE06 on 19 crystals without moments, the electronic permittivity was typically 2% from the measured one, and at worst 35% too low."}, "notes": ["The indices and the reflectance, at normal incidence, hold well below the gap and above the vibrations, and the polarisability is by Clausius and Mossotti's relation. A single permittivity is a mean over directions, and the single index and the reflectance follow from the mean electronic permittivity. The principal indices are listed lowest first, and the birefringence is their spread.", "Tensors have x along a and y in the plane of a and b, and a Born tensor is that of the atom at its site's listed position, with a row for each direction of the field. An element's sites are numbered in the structure's order.", "The structure's stability wasn't tested in HSE06.", "The values leave out spin–orbit coupling.", "The remaining notes are on the crystal's structure and ground state.", "In a wide-gap oxide of Ti, V, Nb, Ta, Mo or W, the gap in r²SCAN is typically 0 to 15% below the measured edge of absorption, by our tests."], "caution": "Some of these results are doubtful; see the notes after them.", "values": {"electronic_permittivity": 3.87, "refractive_index": 1.97, "principal_refractive_indices": [1.955, 1.97, 1.979], "birefringence": 0.024, "reflectance_below_the_gap": 0.106, "electronic_polarisability_Å3_per_formula_unit": 13.5, "electronic_permittivity_tensor": [[3.88, 0, 0.05], [0, 3.88, 0], [0.05, 0, 3.85]], "born_charges_e": [{"site": "Ca", "mean": 2.44, "tensor": [[2.48, 0.11, 0.15], [0.16, 2.43, 0.1], [-0.09, 0.25, 2.4]]}, {"site": "Mg", "mean": 2.68, "tensor": [[2.63, 0.24, -0.32], [-0.22, 2.73, 0.01], [0.3, 0.09, 2.67]]}, {"site": "W", "mean": 6.88, "tensor": [[6.93, 0.18, 0.12], [0.15, 6.86, -0.14], [0.11, -0.01, 6.86]]}, {"site": "O1", "mean": -2.39, "tensor": [[-3.08, 0.86, -0.29], [0.88, -2.3, 0.28], [-0.34, 0.17, -1.78]]}, {"site": "O2", "mean": -2.42, "tensor": [[-2.25, -0.91, -0.32], [-0.92, -3.21, -0.48], [-0.36, -0.42, -1.8]]}, {"site": "O3", "mean": -2.41, "tensor": [[-1.93, 0.02, 0.56], [0.1, -1.71, 0.23], [0.59, 0.26, -3.58]]}]}, "structure": {"cell": {"a": 5.402, "b": 5.555, "c": 9.397, "beta": 124.95}, "sites": [["Ca", "4e", 0.2364, 0.0508, 0.7479], ["Mg", "2a", 0, 0, 0], ["W", "2d", 0.5, 0, 0.5], ["O", "4e", 0.1701, 0.1953, 0.4564], ["O", "4e", 0.2591, 0.7162, 0.451], ["O", "4e", 0.3481, 0.0276, 0.2595]], "relaxed_in": "r²SCAN", "starting_structure": "a measured one from the Crystallography Open Database"}, "ground_state": {"method": "r²SCAN", "program": "dft", "energy_above_hull_meV_per_atom": 0, "magnetic_order": "none"}, "notes_on_the_results": {"notes": ["The field's k-mesh was a little too coarse. So HSE06's response is corrected by two thirds of the change that r²SCAN shows from that mesh to a converged one, since HSE06's electronic permittivity changed by about that share in our tests. Uncorrected, the mean electronic permittivity is 3.83."]}, "run_times": {"this_property": ["HSE06 single point (20 atoms, 12 k-points): 31 s on 16 vCPUs (AMD EPYC).", "HSE06 DFPT permittivity and Born charges with their ground state (20 atoms, 12 k-points): 5.0 min on 16 vCPUs (AMD EPYC).", "r²SCAN DFPT permittivity and Born charges with their ground state (20 atoms, 12 k-points): 35 s on 16 vCPUs (AMD EPYC).", "r²SCAN DFPT permittivity and Born charges with their ground state (20 atoms, 36 k-points, 144-point k-mesh for the field's response in a reduced basis): 6.2 min on 4 vCPUs (AMD EPYC).", "Together these used 2.0 vCPU-hours."]}}